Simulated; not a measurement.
{"formula": "BiAl2Se4", "space_group": "P4/nnc", "property": "point defect", "of": {"defect": "F on Se's site"}, "method": {"name": "HSE06 supercell at one k-point, with the atoms held where r²SCAN+rVV10 left them after a search in PBEsol, and corrected for its size", "program": "VASP 6.6.1, with our DFT code for the band gap and the permittivities, and pydefect 0.10.1 for the correction", "known_error": "Twenty donors' levels were 0.13 eV from measured ones on average, but the eight deeper than 0.1 eV were 0.3 off and the worst 1.2."}, "notes": ["Charges from +1 to −1 were calculated, in a supercell of 56 atoms whose images lie 11.0 Å apart. There, at one mean-value k-point, away from Γ, VASP relaxed nine defect structures with PBEsol, and then, with r²SCAN+rVV10, the best at each charge that the defect held. A relaxation stops, often at its first step in the second functional, once it is predicted to gain under 4 meV more in the first or 8 meV in the second, and that gain is counted. One that runs out of steps may have up to 50 meV left. The size correction (after Kumagai and Oba) uses a static permittivity of 8.7 to 17.3 by axis.", "Only the nearest neighbours are listed, so longer bonds may be left out.", "In such a compound of Bi, HSE06's gap may be too wide as well as too narrow, and the levels' depths err with it.", "The remaining notes are on the crystal's structure and ground state.", "Without spin–orbit coupling, the gap in r²SCAN+rVV10 of a compound of Pb, Bi or Po can be far wider than the real one, as it is in PbTe and Bi₂Te₃.", "With spin–orbit coupling a gap in r²SCAN+rVV10 is usually too narrow, so it needn't be nearer the real one than the gap without."], "caution": "The crystal's structure or ground state is in some doubt; see the notes after the results.", "values": {"host_band_gap_eV": 3.02, "stable_charges": [1, -1], "transition_levels": [{"charges": "+1/-1", "above_valence_band_eV": 2.05, "below_conduction_band_eV": 0.97}]}, "structure": {"origin_choice": 2, "cell": {"a": 7.793, "c": 12.445}, "sites": [["Bi", "4e", 0.25, 0.25, 0.1235], ["Al", "4c", 0.25, 0.75, 0.75], ["Al", "4d", 0.25, 0.75, 0], ["Se", "16k", 0.0785, 0.5893, 0.1253]], "relaxed_in": "r²SCAN+rVV10", "starting_structure": "a calculated one from the Materials Project"}, "ground_state": {"method": "r²SCAN+rVV10", "program": "our DFT code", "energy_above_hull_meV_per_atom": 0, "magnetic_order": "none"}, "notes_on_the_results": {"notes": ["VASP then ran HSE06 on three of the defect's structures and on the perfect cell, with the atoms held. Those are the states that were stable in r²SCAN or might become so, and the hybrid hasn't tested any other charge. The valence-band top is the perfect cell's highest level, moved by r²SCAN's step from its k-point to the true top, and the gap of 3.0 eV is HSE06's by our DFT code. These values leave out spin–orbit coupling, which narrows the ground state's gap by 0.87 eV.", "As the Fermi level rises through the gap, the defect's charge goes from +1 to −1. (+1/−1) lies 2.05 eV above the valence-band top and 0.97 eV below the conduction-band bottom. It takes more than one electron at once (negative U), and there the charge 0 lies 0.13 eV higher.", "Counting from the valence-band top, the study from r²SCAN+rVV10's energies, in the same gap, has (+1/−1) at 2.00 eV.", "At a charge of +1, it has 2 Al at 1.87 Å, where Se had 2 Al at 2.40 Å, and lies 0.9 Å off the site. At a charge of −1, it has 1 Al at 1.70 Å, where Se had 2 Al at 2.40 Å (of which 1 Al is now 2.94 Å away), and lies 1.1 Å off the site, and one Bi atom has moved 0.9 Å towards the defect's site.", "The remaining notes are on the crystal's structure and ground state.", "The ground state's band edges weren't searched for again with spin–orbit coupling, so its gap with that may be too wide."]}, "run_times": {"this_property": ["Our DFT code, r²SCAN single point (28 atoms, 18 k-points): 23 s on 4 vCPUs (AMD EPYC).", "Our DFT code, r²SCAN single point (28 atoms, 75 k-points): 14 s on 16 vCPUs (AMD EPYC).", "Our DFT code, r²SCAN single point with band energies, 6 runs (28 atoms, 18 k-points): from 11 s (bands at 8 k-points) to 19 s (bands at 30 k-points) on 16 vCPUs (AMD EPYC), summing to 1.7 min.", "Our DFT code, r²SCAN single point with band energies (28 atoms, 32 k-points, bands at 4 k-points): 33 s on 4 vCPUs (AMD EPYC).", "Our DFT code, HSE06 single point with band energies (28 atoms, 18 k-points, bands at 5 k-points): 3.6 min on 32 vCPUs (AMD EPYC).", "Our DFT code, r²SCAN DFPT Γ-point phonons, permittivity and Born charges with their ground state (28 atoms, 36 k-points, further k-points of its own for the field's response): 2.7 min on 16 vCPUs (AMD EPYC).", "pydefect, finite-size charge corrections, 10 runs: 2 to 3 s each on 4 vCPUs, summing to 28 s.", "Its runs, timed or not, include those on the perfect crystal, and the semilocal search for the defect's structures."]}}